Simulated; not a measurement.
{"molecule": "Rh(C2H4)2", "what": "How bis(ethylene)rhodium ionises, takes up an electron and breaks into ions, in the gas", "formula": "C4H8Rh", "ligands": {"C2H4": "ethylene"}, "about": "Each species is calculated as one molecule in vacuum, in its lowest form found. Molecules are chosen to fill series, and some have never been made.", "series": ["The ions of M(C2H4)2, in the gas", "The ions of RhL2 (L neutral), in the gas", "The ions of Rh(C2H4)₂₋ₙ(CO)ₙ, in the gas", "Ions by the loss of C2H4 from M(C2H4)2, in the gas", "Ions by the loss of L from RhL2 (L neutral), in the gas"], "method": {"program": "PySCF 2.15.1, with density fitting. Our own code converges most of its orbitals, by direct minimisation, moves the atoms, and does some of its sums in a faster order.", "structures": "Relaxed in ωB97X-D3(BJ) and def2-TZVP (def2-SVP on C and H past 12 atoms), with core potentials beyond Kr, and with diffuse s and p functions for an anion. Differences of its forces gave the harmonic vibrations. Hirshfeld's charges and spins rest on spherical, spin-restricted Hartree–Fock atoms in their ground configurations, with fractional fillings.", "search": "A neutral's shapes, conformers and spins were searched with the learned potential OrbMol-v2, and then with DFT. Each ion was relaxed in its likely spins, first in def2-SVP, from the neutral's structure, from forms that the potential proposed and, with up to 8 atoms, from stretched and bent ones. It's the lowest form that any start reached, even if its bonds changed. Other isomers weren't searched for, and may lie lower.", "energies": "Differences of single points on those structures, with all electrons and scalar relativity (X2C), in x2c-TZVPPall with diffuse s, p and d functions (on H, x2c-TZVPall with a diffuse s). Each electronic state is the lowest found in ωB97X-D3(BJ), and the other methods start from it. Open shells are unrestricted, and so is a singlet where that was found to lower it. The main method is ωB97M-V, whose VV10 term is added after convergence, and B2GP-PLYP is a double hybrid. Each species has the spin that is lowest in ωB97M-V, unless all three other functionals put another lower. PBE0, and r²SCAN more so, tend to spread a hole or an extra electron too widely, which makes such ions too stable. An anion counts only if it holds its electron, in ωB97M-V and at its own structure, since the energy of one that doesn't depends on the basis.", "CCSD(T)": "On BHandHLYP's determinant of the same state, in x2c-QZVPPall with diffuse s to f functions (on H, x2c-TZVPPall with diffuse s and p). The empty orbitals are cut to the natural ones with fillings over about 10⁻⁴, and MP2 adds the rest. The valence is correlated, with the outer core of groups 1 to 12 and the filled d shell of groups 13 and 14. It isn't extrapolated to a complete basis.", "shared_terms": "Every method's value includes the same spin–orbit shift, from two-component X2C with Boettger's screening, in a split-valence basis, with 30% exact and 70% non-collinear Slater exchange, whose spin part is scaled where a transition metal's spin would otherwise change. In tests that scaling itself lowered a state by up to 0.14 eV (2% of an ionisation energy), and which states had it isn't recorded. The shift can also miss much of a degenerate level's lowering, which matters most in small radicals of heavy metals. Adiabatic values and thresholds are for 0 K, with the same unscaled zero-point energies. Vertical ones have none. An affinity is positive where the anion lies below the neutral.", "neutrals_whose_search_was_refined_in_PBE0-D3(BJ)_in_dft": ["Rh(C2H4)2", "C2H4"]}, "checks_against_measurements": ["On 24 measured vertical ionisation energies of transition metals' compounds (d⁰ and d¹⁰ halides and oxides, metallocenes and two carbonyls), ωB97M-V is off by a mean of 0.22 eV (2.3%), which passes the limit of 5% that was set beforehand, as do its trends. It had no case like this one, so this counts as unchecked.", "On 23 measured adiabatic ionisation energies of transition metals' compounds (small oxides, carbonyls, Cp compounds and three monofluorides), ωB97M-V is off by a mean of 0.22 eV (2.9%), which passes the limit of 5% that was set beforehand, as do its trends. It had no case like this one, so this counts as unchecked.", "On 36 measured adiabatic electron affinities of transition metals' compounds (mostly oxides and carbonyls, with only two halides), ωB97M-V is off by a mean of 0.20 eV (9.8%), which passes the limit of 12% that was set beforehand, as do its trends. It had no case like this one, so this counts as unchecked.", "On 14 measured vertical detachment energies (two thirds of them of metal halides' closed-shell anions), ωB97M-V is off by a mean of 0.13 eV (2.7%), but that is too few to judge. It gave no value for 1 more. Its mean signed error is -2.0%, and its largest is 0.22 eV. Its differences between related molecules are 17% off, and 5 of the 5 that are clearly not zero have the right sign. The other methods' mean errors are PBE0-D3(BJ) 11.1% on 14, r²SCAN-D4 15.0% on 14, B2GP-PLYP-D3(BJ) 5.4% on 14, CCSD(T) 1.2% on 14.", "On 16 measured thresholds of dissociative ionisation (of halomethanes, three hydrides and three carbonyls), ωB97M-V is off by a mean of 0.25 eV (2.1%), which passes the limit of 3% that was set beforehand, as do its trends. It had no case like this one, so this counts as unchecked.", "Vertical affinities and the other thresholds have no check of their own."], "check_of_the_search": "120 of these molecules, of up to 25 atoms, were drawn at random and calculated again from other starts, with twice the search. Of 63 main-group ones, 59 kept their ionisation energies and adiabatic affinity within 0.05 eV (about 0.5% of an ionisation energy), and in 1 a value changed by over 0.2 eV or only one search found the ion. Of 57 with a transition metal, 54 kept their ionisation energies and adiabatic affinity within 0.05 eV (about 0.5% of an ionisation energy), and in none a value changed by over 0.2 eV or only one search found the ion.", "check_in_a_second_code": "Psi4 1.11 repeated ωB97M-V's single points for 56 small molecules drawn at random, from its own first guess and with no search for the electronic state. Of 99 adiabatic ionisation energies and affinities, 88 agree within 0.02 eV (about 0.2% of an ionisation energy, or 1% of an affinity), and 9 differ by over 0.1 eV. In 8 of those Psi4's total energies are the higher, as they would be if it stopped in a higher state. The median difference is 0.3 meV. ", "doubts": ["Some of these results are doubtful; see the notes after them."], "ionisation": {"vertical_ionisation_energy": {"eV": {"ωB97M-V": 7.05, "PBE0-D3(BJ)": 7.01, "r²SCAN-D4": 7.02, "B2GP-PLYP-D3(BJ)": 7.23, "CCSD(T)": 7.11}, "agreement": "They agree on its sign, and span 0.22 eV (3% of ωB97M-V's).", "of_which_eV": {"spin–orbit": -0.06}}, "adiabatic_ionisation_energy": {"eV": {"ωB97M-V": 6.96, "PBE0-D3(BJ)": 6.88, "r²SCAN-D4": 6.79, "B2GP-PLYP-D3(BJ)": 6.85, "CCSD(T)": 6.77}, "agreement": "They agree on its sign, and span 0.19 eV (3% of ωB97M-V's).", "of_which_eV": {"zero-point": 0.07, "spin–orbit": 0.0}}, "the_ion's_relaxation_from_the_neutral's_structure_in_ωB97M-V_eV": -0.22, "the_orbital_that_is_emptied_in_ωB97M-V": {"percent_on": {"Rh 4d": 98}, "rms_radius_Å": 1.0, "without_that_electron_it_is_a": "triplet"}}, "attachment": {"vertical_electron_affinity": {"eV": {"ωB97M-V": 0.79, "PBE0-D3(BJ)": 0.87, "r²SCAN-D4": 1.08, "B2GP-PLYP-D3(BJ)": 1.38, "CCSD(T)": 1.24}, "agreement": "They agree on its sign, and span 0.59 eV (75% of ωB97M-V's).", "of_which_eV": {"spin–orbit": 0.0}}, "adiabatic_electron_affinity": {"eV": {"ωB97M-V": 0.9, "PBE0-D3(BJ)": 0.99, "r²SCAN-D4": 1.16, "B2GP-PLYP-D3(BJ)": 1.31, "CCSD(T)": 1.28}, "agreement": "They agree on its sign, and span 0.41 eV (46% of ωB97M-V's).", "of_which_eV": {"zero-point": 0.07, "spin–orbit": 0.0}}, "anion's_vertical_detachment_energy": {"eV": {"ωB97M-V": 1.14, "PBE0-D3(BJ)": 1.13, "r²SCAN-D4": 1.26, "B2GP-PLYP-D3(BJ)": 1.5, "CCSD(T)": 1.42}, "agreement": "They agree on its sign, and span 0.37 eV (32% of ωB97M-V's).", "of_which_eV": {"spin–orbit": -0.04}}, "the_ion's_relaxation_from_the_neutral's_structure_in_ωB97M-V_eV": -0.04, "the_extra_electron's_orbital_in_the_relaxed_anion_in_ωB97M-V": {"percent_on": {"Rh 4d": 78, "Rh 5s": 13, "C 2p": 7}, "rms_radius_Å": 1.4, "without_that_electron_it_is_a": "doublet"}}, "breaking": {"a_threshold_is": "The least energy that an electron has to bring, for two parts at rest in their lowest forms. An ion can appear later than that, since no barrier or rate of breaking is calculated, and attachment happens only at the molecule's resonances, which aren't calculated either. A negative threshold means that the step gives out energy. To break a bond into neutrals or an ion pair, an electron usually has to excite the molecule first, which can take several eV more than the energy given. Only the breaks that are listed were calculated, and another, such as one within a ligand or the loss of H2 or HX, may need less.", "breaks": [{"parts": [{"species": "Rh(C2H4)", "name": "(ethylene)rhodium", "spins": {"Rh(C2H4)": "doublet", "Rh(C2H4)⁺": "triplet", "Rh(C2H4)⁻": "singlet"}, "in_ωB97M-V_eV": {"adiabatic ionisation energy": 7.02, "adiabatic electron affinity": 0.3}}, {"species": "C2H4", "name": "ethylene", "spins": {"C2H4": "singlet", "C2H4⁺": "doublet"}, "in_ωB97M-V_eV": {"adiabatic ionisation energy": 10.23}, "notes": ["No form of C2H4⁻ was found that holds its electron and lies less than 1 eV above C2H4, in ωB97X-D3(BJ) and without zero-point energy."]}], "thresholds": [{"bond dissociation energy at 0 K": "Rh(C2H4)2 → Rh(C2H4) + C2H4", "eV": {"ωB97M-V": 1.37, "PBE0-D3(BJ)": 1.52, "r²SCAN-D4": 1.65, "B2GP-PLYP-D3(BJ)": 1.55, "CCSD(T)": 1.45}, "agreement": "They agree on its sign, and span 0.28 eV (20% of ωB97M-V's).", "of_which_eV": {"zero-point": -0.07, "spin–orbit": -0.06}}, {"dissociative ionisation": "e⁻ + Rh(C2H4)2 → Rh(C2H4)⁺ + C2H4 + 2 e⁻", "eV": {"ωB97M-V": 8.4, "PBE0-D3(BJ)": 8.61, "r²SCAN-D4": 8.82, "B2GP-PLYP-D3(BJ)": 8.75, "CCSD(T)": 8.64}, "agreement": "They agree on its sign, and span 0.42 eV (5% of ωB97M-V's).", "of_which_eV": {"zero-point": -0.05, "spin–orbit": -0.06}, "dissociation_energy_of_Rh(C2H4)2⁺_into_these_in_ωB97M-V_eV": 1.44}, {"dissociative ionisation": "e⁻ + Rh(C2H4)2 → Rh(C2H4) + C2H4⁺ + 2 e⁻", "eV": {"ωB97M-V": 11.61, "PBE0-D3(BJ)": 11.73, "r²SCAN-D4": 11.82, "B2GP-PLYP-D3(BJ)": 11.82, "CCSD(T)": 11.92}, "agreement": "They agree on its sign, and span 0.31 eV (3% of ωB97M-V's).", "of_which_eV": {"zero-point": -0.14, "spin–orbit": -0.06}, "dissociation_energy_of_Rh(C2H4)2⁺_into_these_in_ωB97M-V_eV": 4.65}, {"dissociative attachment": "e⁻ + Rh(C2H4)2 → Rh(C2H4)⁻ + C2H4", "eV": {"ωB97M-V": 1.08, "PBE0-D3(BJ)": 1.05, "r²SCAN-D4": 0.99, "B2GP-PLYP-D3(BJ)": 1.26, "CCSD(T)": 0.9}, "agreement": "They agree on its sign, and span 0.36 eV (33% of ωB97M-V's).", "of_which_eV": {"zero-point": -0.1, "spin–orbit": -0.03}, "dissociation_energy_of_Rh(C2H4)2⁻_into_these_in_ωB97M-V_eV": 1.98}, {"ion pair": "e⁻ + Rh(C2H4)2 → Rh(C2H4)⁻ + C2H4⁺ + e⁻", "eV": {"ωB97M-V": 11.31, "PBE0-D3(BJ)": 11.26, "r²SCAN-D4": 11.16, "B2GP-PLYP-D3(BJ)": 11.54, "CCSD(T)": 11.37}, "agreement": "They agree on its sign, and span 0.38 eV (3% of ωB97M-V's).", "of_which_eV": {"zero-point": -0.16, "spin–orbit": -0.03}}]}], "notes": ["In ωB97M-V the lowest dissociative ionisation here is e⁻ + Rh(C2H4)2 → Rh(C2H4)⁺ + C2H4 + 2 e⁻, at 8.40 eV. It's the lowest in the other methods too."]}, "structures": [{"species": "Rh(C2H4)2", "spin": "doublet", "⟨S²⟩_in_ωB97M-V": 0.75, "in_ωB97X-D3(BJ)": {"parts": [{"part": "Rh", "count": 1, "Hirshfeld_charge_e": 0.2, "Hirshfeld_spin": 0.92}, {"part": "C2H4", "count": 2, "distances_Å": {"Rh–C": [2.126, 2.127]}, "Hirshfeld_charge_e": -0.1, "Hirshfeld_spin": 0.04}], "angles_degrees": {"C2H4–Rh–C2H4": [180]}, "zero_point_energy_eV": 2.91, "atoms_Å": "Rh 0.000 0.000 0.000; C -0.722 1.294 1.527; C 0.007 0.257 2.111; H -1.818 1.267 1.514; H -0.270 2.283 1.384; H -0.506 -0.599 2.565; H 1.042 0.418 2.437; C -0.220 -1.162 -1.768; C 0.944 -0.398 -1.864; H -0.171 -2.222 -1.494; H -1.138 -0.846 -2.279; H 0.956 0.529 -2.451; H 1.924 -0.848 -1.667"}}, {"species": "Rh(C2H4)2⁺", "spin": "singlet", "spins_relaxed": ["singlet", "triplet"], "electronic_energies_of_other_low_spins_over_this_one_eV": {"triplet": {"ωB97M-V": -0.07, "PBE0-D3(BJ)": 0.09, "r²SCAN-D4": 0.24, "B2GP-PLYP-D3(BJ)": 0.29}}, "starts_relaxed": {"by the learned potential": 44, "by DFT": 5}, "in_ωB97X-D3(BJ)": {"parts": [{"part": "Rh", "count": 1, "Hirshfeld_charge_e": 0.58}, {"part": "C2H4", "count": 2, "distances_Å": {"Rh–C": [2.064, 2.064]}, "Hirshfeld_charge_e": 0.21}], "angles_degrees": {"C2H4–Rh–C2H4": [99]}, "zero_point_energy_eV": 2.981, "atoms_Å": "Rh 0.000 0.000 0.000; C -1.477 1.440 -0.073; C -0.326 1.896 -0.748; H -1.651 1.714 0.978; H -2.376 1.152 -0.626; H -0.306 1.970 -1.839; H 0.409 2.530 -0.230; C 0.055 -0.784 -1.908; C -1.096 -1.240 -1.233; H -0.020 -0.046 -2.713; H 0.968 -1.398 -1.931; H -2.089 -0.866 -1.499; H -1.093 -2.215 -0.723"}}, {"species": "Rh(C2H4)2⁻", "spin": "singlet", "spins_relaxed": ["singlet", "triplet"], "starts_relaxed": {"by the learned potential": 24, "by DFT": 3}, "in_ωB97X-D3(BJ)": {"parts": [{"part": "Rh", "count": 1, "Hirshfeld_charge_e": 0.01}, {"part": "C2H4", "count": 2, "distances_Å": {"Rh–C": [2.041, 2.1]}, "Hirshfeld_charge_e": -0.51}], "angles_degrees": {"C2H4–Rh–C2H4": [141]}, "zero_point_energy_eV": 2.837, "atoms_Å": "Rh 0.000 0.000 0.000; C 0.154 0.740 1.959; C -0.474 1.674 1.066; H 1.167 0.923 2.348; H -0.489 0.181 2.662; H 0.071 2.576 0.743; H -1.562 1.840 1.139; C -0.151 -0.604 -2.006; C 0.491 0.674 -1.862; H 0.483 -1.482 -2.221; H -1.162 -0.683 -2.432; H -0.042 1.593 -2.157; H 1.581 0.748 -2.015"}}], "notes_on_the_results": {"doubts": ["ωB97M-V is 0.45 eV from CCSD(T) for the vertical electron affinity (and over 0.35 eV for the adiabatic electron affinity), so the main value is unsure.", "The methods disagree on the spin of Rh(C2H4)2⁺: the triplet is lower in ωB97M-V, by up to 0.07 eV. The relaxed Rh(C2H4)2⁺ is taken as the singlet in every method.", "In ωB97M-V, Rh(C2H4)⁻ is a mixture of spins (⟨S²⟩ is 0.53, against 0.00 for a pure singlet), and no energy is corrected for that.", "In B2GP-PLYP-D3(BJ) the vertical affinity is above the adiabatic one, by up to 0.15 eV in electronic energy, which a method's own lowest structures and states couldn't give. These are single points on ωB97X-D3(BJ)'s, so at least one of the two values is poor there."]}, "run_times": ["ωB97X-D3(BJ) relaxations of a neutral species, with its vibrations, and its single points in four functionals and with spin–orbit coupling, and its ions at that structure, its Hartree–Fock orbitals and its dipole in small fields, in PySCF (13 atoms): 599 s on 8 vCPUs (AMD EPYC).", "CCSD(T) in a quadruple-zeta basis, in PySCF, 6 runs (13 atoms): 226 to 2,248 s each on 16 vCPUs (AMD EPYC, Intel Xeon).", "search over the ions' shapes, conformers and spins, with the learned potential OrbMol-v2, 3 runs (6 to 13 atoms): 25 to 94 s each on 4 vCPUs (AMD EPYC).", "ωB97X-D3(BJ) relaxations of a cation, with its vibrations, and its single points in four functionals and with spin–orbit coupling, in PySCF (13 atoms): 370 s on 8 vCPUs (Intel Xeon).", "ωB97X-D3(BJ) relaxations of an anion, with its vibrations, and its single points in four functionals and with spin–orbit coupling, in PySCF (13 atoms): 382 s on 8 vCPUs (AMD EPYC).", "search over shapes, conformers and spins, with the learned potential OrbMol-v2 (7 atoms): 22 s on 4 vCPUs (AMD EPYC).", "ωB97X-D3(BJ) relaxations of a neutral species, with its vibrations, and its single points in four functionals and with spin–orbit coupling, and its ions at that structure, its Hartree–Fock orbitals and its dipole in small fields, in PySCF, 2 runs (6 to 7 atoms): 58 to 1,003 s each on 4 vCPUs (AMD EPYC).", "CCSD(T) in a quadruple-zeta basis, in PySCF, 6 runs (7 atoms): 193 to 689 s each on 8 vCPUs (AMD EPYC, Intel Xeon).", "ωB97X-D3(BJ) relaxations of a cation, with its vibrations, and its single points in four functionals and with spin–orbit coupling, in PySCF, 2 runs (6 to 7 atoms): 63 to 447 s each on 4 vCPUs (AMD EPYC).", "ωB97X-D3(BJ) relaxations of an anion, with its vibrations, and its single points in four functionals and with spin–orbit coupling, in PySCF (7 atoms): 612 s on 4 vCPUs (AMD EPYC).", "CCSD(T) in a quadruple-zeta basis, in PySCF, 2 runs (6 atoms): 15 to 25 s each on 4 vCPUs (AMD EPYC).", "ωB97X-D3(BJ) relaxations of an anion, in PySCF (6 atoms): 246 s on 4 vCPUs (Intel Xeon)."]}